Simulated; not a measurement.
{"formula": "MnNpBr6", "space_group": "R-3", "property": "magnetic ground state among collinear orders", "method": {"name": "r²SCAN+U+rVV10 (U = 1.7 eV on Mn)", "program": "dft", "known_error": "On oxides and halides with a U in our tests, it told rightly whether a magnet has a net moment or is an antiferromagnet in 158 of 184, missed measured ordered moments by 0.3 μB on average, and gave an order to 10 of 11 that really have none."}, "notes": ["The moments are spins alone, and a site's is that within a sphere whose radius is about 0.4 of its atom's shortest bond.", "The values with spin–orbit coupling rest on a further run, with no atom moved and the spins started along c. All the others leave it out. A small change in an actinide's spin doesn't show that the coupling matters little.", "A partly filled 5f shell has several states in r²SCAN, and a calculation can end in one that is up to 0.1 eV per atom above the lowest, with another gap and another ranking of the magnetic orders.", "The moments on neptunium are the spins alone, without the orbital moment, which opposes the spin and is usually as large or larger. The real moments on neptunium, and their order, may be quite different, or they may vanish.", "r²SCAN puts the filled 5f levels of neptunium too high and the empty ones too low, so the real gap may be much wider than r²SCAN's, as it was by 1.5 to 2 eV in our tests of three dioxides."], "caution": "Some of these results are doubtful; see the notes after them.", "values": {"magnetic_order": "ferromagnetic", "kind_of_order_is_decided_in_this_method": true, "net_moment_μB_per_formula_unit": 8.0, "magnetisation_T": 0.38, "site_moments_μB": {"Mn": 4.54, "Np": 3.04}, "with_spin_orbit": {"sizes_of_spin_moments_μB": {"Mn": 4.54, "Np": 2.89}, "net_spin_moment_μB_per_formula_unit": 7.88}, "without_it_on_the_same_k_points": {"sizes_of_spin_moments_μB": {"Mn": 4.54, "Np": 3.04}, "net_spin_moment_μB_per_formula_unit": 8.0}, "list_of_orders": [{"order": "spins opposed in 1/3 of the Mn–Np pairs at 4.97 Å and 2/3 of the Mn–Mn pairs at 7.38 Å", "energy_meV_per_magnetic_atom": -218}, {"order": "spins opposed in 1/3 of the Mn–Np pairs at 4.97 Å and 1/3 of the Mn–Mn pairs at 7.38 Å", "energy_meV_per_magnetic_atom": -218}, {"order": "spins opposed in half of the Mn–Np pairs at 4.97 Å and 1/3 of the Mn–Mn pairs at 7.38 Å", "energy_meV_per_magnetic_atom": -214}, {"order": "Mn opposed to Np (spins opposed in all of the Mn–Np pairs at 4.97 Å and none of the Mn–Mn pairs at 7.38 Å)", "energy_meV_per_magnetic_atom": -204}, {"order": "parallel spins", "energy_meV_per_magnetic_atom": 0}]}, "structure": {"cell": {"a": 6.7, "c": 18.705}, "sites": [["Mn", "3a", 0, 0, 0], ["Np", "3b", 0, 0, 0.5], ["Br", "18f", 0.0053, 0.335, 0.7481]], "relaxed_in": "r²SCAN+U+rVV10 (U = 1.7 eV on Mn)", "starting_structure": "a calculated one from the Alexandria database"}, "ground_state": {"method": "r²SCAN+U+rVV10", "program": "dft", "energy_above_hull_meV_per_atom": 12}, "notes_on_the_results": {"notes": ["By their coarse meshes of k-points, the list's energies can be several meV off.", "This is the lowest state found from ten collinear starts. The list's distances and energies, per Mn or Np atom, are from rougher runs with fewer k-points, on the structure relaxed from parallel spins. With the two compared states relaxed and with the full k-points, the best other state lies 6.6 meV per Mn or Np atom higher. The list leaves out further states, from −211 up. In the list, the state at 0 is a metal.", "The list's differences are far larger than the final runs', so its states probably have other fillings of the orbitals, and those differences aren't couplings of the spins."]}}